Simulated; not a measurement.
{"formula": "Ti7NiC5", "space_group": "Cmcm", "property": "Bader charges", "method": {"name": "r²SCAN, with Bader's analysis of the density", "program": "our DFT code", "known_error": "In our tests on over 100 crystals, our DFT code's and VASP's mean charges of an element differed by 0.01 e in the median, and by about 0.3 e at most, in perchlorates, where our DFT code's match a calculation with all the electrons."}, "notes": ["Sites are numbered by element in the order of the structure's list, and are given only where an element's atoms differ by 0.05 e or more.", "A Bader charge is not an oxidation state: in a salt it's usually smaller, and in an alloy it also counts how the atoms share the space.", "Our own script averages the atoms' charges, and gives any maximum of the density on a bond between two like atoms of a non-metal or metalloid to those atoms.", "Electrons between the atoms, as in an electride, count as an atom's unless the density has a maximum there."], "values": {"mean_charges_e": {"Ti": 1.62, "Ni": -1.76, "C": -1.91}, "charges_of_unlike_sites_e": {"Ti1": 1.3, "Ti2": 1.72, "Ti3": 1.52, "Ti4": 1.77, "C1": -1.85, "C2": -1.89, "C3": -1.96}, "mean_basin_volumes_Å3": {"Ti": 8.9, "Ni": 20.2, "C": 12.9}}, "structure": {"cell": {"a": 3.076, "b": 10.209, "c": 18.801}, "sites": [["Ti", "4c", 0, 0.4723, 0.25], ["Ti", "8f", 0, 0.0888, 0.601], ["Ti", "8f", 0, 0.1754, 0.1658], ["Ti", "8f", 0, 0.3634, 0.534], ["Ni", "4c", 0, 0.7964, 0.25], ["C", "4a", 0, 0, 0], ["C", "8f", 0, 0.2739, 0.0705], ["C", "8f", 0, 0.4551, 0.6408]], "relaxed_in": "r²SCAN", "starting_structure": "a calculated one from the Alexandria database"}, "ground_state": {"method": "r²SCAN", "program": "our DFT code", "energy_above_hull_meV_per_atom": 23, "magnetic_order": "none"}, "run_times": {"this_property": ["Our DFT code, r²SCAN single point with Bader charges (26 atoms, 320 k-points): 59 s on 16 vCPUs (Intel Xeon)."]}}